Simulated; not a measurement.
{"formula": "Ga2GeBr8", "space_group": "C2/m", "property": "relaxed structure and formation energy", "method": {"name": "r²SCAN+rVV10", "program": "dft", "known_error": "On crystals of molecules or chains in our tests, it missed measured formation enthalpies by 0.07 eV per atom and volumes by 3% on average. Its competing phases and elements may have used any of our builds. Put on one zero, their energies agreed within 0.13 meV per atom in nine of ten, but about one magnetic run in fifty ended in another state."}, "notes": ["A learned potential took the relaxation's first steps, and DFT finished it. No distortion of lower symmetry was looked for, except any that an order of spins or orbitals brings, so the crystal may be unstable against one.", "The hull is built from a list of measured and predicted phases of these elements, in the same method. Most of those were relaxed by a learned potential and then loosely by DFT, which in a few left the potential's cell as it was.", "A label such as Br1 counts that element's sites, in the structure's order.", "The gap of a halide in r²SCAN+rVV10 is typically 25 to 35% too narrow, by our tests."], "caution": "Some of these results are doubtful; see the notes after them.", "structure": {"cell": {"a": 13.557, "b": 8.05, "c": 6.405, "beta": 93.86}, "sites": [["Ga", "4i", 0.1803, 0, 0.6263], ["Ge", "2a", 0, 0, 0], ["Br", "4i", 0.1776, 0, 0.2581], ["Br", "4i", 0.3423, 0, 0.7517], ["Br", "8j", 0.0905, 0.2304, 0.7455]], "relaxed_in": "r²SCAN+rVV10", "before_relaxation": {"source": "a calculated one from the Open Quantum Materials Database", "space_group": "C2/m", "cell": {"a": 12.661, "b": 10.516, "c": 6.534, "beta": 96.01}, "sites": [["Ga", "4i", 0.2012, 0, 0.6477], ["Ge", "2a", 0, 0, 0], ["Br", "4i", 0.192, 0, 0.2802], ["Br", "4i", 0.378, 0, 0.7752], ["Br", "8j", 0.1044, 0.1783, 0.7634]]}}, "values": {"formation_energy_eV_per_atom": -0.818, "energy_above_hull_meV_per_atom": 12, "cohesive_energy_eV_per_atom": 2.82, "band_gap_eV": 2.94, "gap_is_direct": false, "least_direct_gap_eV": 3.21, "density_g_per_cm3": 4.05, "volume_Å3_per_atom": 31.7, "magnetic_order": "none", "dimensions_of_bonding": 1, "is_polar": false, "nearest_neighbours_Å": {"Ga–Br": 2.29, "Ge–Br": 2.81}, "neighbours": {"Ga": "4 Br (1 at 2.29, 1 at 2.36 and 2 at 2.37 Å) [GaBr₄ tetrahedron, angles 103 to 113°]", "Ge": "6 Br (4 at 2.81 and 2 at 2.83 Å) [GeBr₆ octahedron, angles 83 to 97°]", "Br1": "1 Ga at 2.36 Å and 1 Ge at 2.83 Å (Ga–Br–Ge 123°)", "Br2": "1 Ga at 2.29 Å", "Br3": "1 Ga at 2.37 Å and 1 Ge at 2.81 Å (Ga–Br–Ge 86°)"}, "shortest_distances_of_other_pairs_Å": {"Ga–Ge": 3.53}, "lowest_mixture_of_other_formulas": [{"formula": "GaBr3", "space_group": "P2_1/c", "share_of_atoms": 0.727, "formation_energy_eV_per_atom": -0.912, "structure_is_from": "the Materials Project"}, {"formula": "GeBr2", "space_group": "P2_1/c", "share_of_atoms": 0.273, "formation_energy_eV_per_atom": -0.563, "structure_is_from": "the Materials Project"}], "energy_above_that_mixture_meV_per_atom": -1}, "notes_on_the_results": {"notes": ["The crystal's relaxation moved far from the starting structure.", "Through its 4 Br, Ga shares an edge with 1 Ge, and a corner with 1 Ge. Through its 6 Br, Ge shares edges with 2 Ga, and corners with 2 Ga.", "The strongest bonds, judged by their lengths, form chains, and the shortest contact between those is Br–Br at 3.82 Å.", "The formation energy is relative to α-Ga, diamond Ge and solid Br₂.", "The crystal lies 12 meV per atom above another structure of this formula, one from Alexandria in space group C2/c. That structure has a formation energy of −0.830 eV per atom and 31.4 Å³ per atom, and is listed with 22 atoms in its primitive cell. On its own mesh of k-points, that structure's gap is 3.1 eV in r²SCAN+rVV10.", "No moments survive from a start with parallel spins.", "The band gap is indirect, from a point near k = (1, 0.25, −0.5) to a point near k = (0, 0, 0.27). The least direct gap lies at a point near k = (0.01, 0, −0.18). Here k is in the reciprocal axes of the conventional cell."]}, "run_times": {"relaxation_and_ground_state": ["The learned potential PET-MAD, first guess at the structure, which DFT may not use (11 atoms): 13 s on 4 vCPUs (Intel Xeon).", "r²SCAN+rVV10 single point (11 atoms, 30 k-points, spin-polarised): 14 s on 4 vCPUs (Intel Xeon).", "r²SCAN+rVV10 relaxation, 3 runs (11 atoms): from 4 s (30 k-points, 2 steps) to 12 s (30 k-points, 12 steps) on 16 vCPUs, summing to 21 s.", "r²SCAN+rVV10 single point with band energies, 2 runs (11 atoms, 30 k-points): 4 s (bands at 34 k-points) and 7 s (bands at 68 k-points) on 16 vCPUs (AMD EPYC).", "r²SCAN+rVV10 single point with band energies (11 atoms, 30 k-points, bands at 15 k-points): 21 s on 4 vCPUs (Intel Xeon).", "Together these used 12 vCPU-minutes."]}}